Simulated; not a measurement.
{"formula": "Cs2Pb2Ti2O7", "space_group": "P-3m1", "property": "electric field gradients and quadrupole couplings", "method": {"name": "r²SCAN", "program": "dft", "known_error": "In our tests on 74 crystals, 83 quadrupole couplings of various elements lay typically 10% from the measured ones, and within 25% four times in five, though small ones can be far off."}, "notes": ["The gradients are for atoms at rest. Vzz is the tensor's principal value of largest size. A coupling is the size of eQVzz/h, for the isotope's tabulated quadrupole moment Q (Stone, IAEA, INDC(NDS)-0833, 2021). A site's number counts its element's sites in the structure's order.", "Spin–orbit coupling is left out, which can move the gradients at and beside Pb. In our tests it moved some heavy elements' by next to nothing, and Bi's in Bi₂Se₃ by over half.", "We haven't compared a gradient at Pb with measurement, so the known error doesn't cover it.", "The remaining notes are on the crystal's structure and ground state.", "In a wide-gap oxide of Ti, V, Nb, Ta, Mo or W, the gap in r²SCAN is typically 0 to 15% below the measured edge of absorption, by our tests.", "With spin–orbit coupling a gap in r²SCAN is usually too narrow, so it needn't be nearer the real one than the gap without."], "structure": {"cell": {"a": 6.086, "c": 8.642}, "sites": [["Cs", "2d", "1/3", "2/3", 0.4082], ["Pb", "2d", "1/3", "2/3", 0.8685], ["Ti", "2c", 0, 0, 0.2132], ["O", "1a", 0, 0, 0], ["O", "6i", 0.163, 0.837, 0.7208]], "relaxed_in": "r²SCAN", "starting_structure": "a guess, made by putting other elements into another crystal's structure, and relaxing or resizing it with learned potentials"}, "values": {"sites": {"Cs": {"Vzz_1e21_V_per_m2": 3.61, "asymmetry": 0.0, "isotope": "133Cs", "quadrupole_coupling_size_MHz": 0.299, "highest_NQR_line_MHz": 0.064}, "Pb": {"Vzz_1e21_V_per_m2": -34.3, "asymmetry": 0.0}, "Ti": {"Vzz_1e21_V_per_m2": 3.07, "asymmetry": 0.0, "Vzz_axis": "along c (towards a neighbouring O)", "isotope": "49Ti", "quadrupole_coupling_size_MHz": 18.3, "highest_NQR_line_MHz": 3.93}, "O1": {"Vzz_1e21_V_per_m2": 0.97, "asymmetry": 0.0, "isotope": "17O", "quadrupole_coupling_size_MHz": 0.597, "highest_NQR_line_MHz": 0.179}, "O2": {"Vzz_1e21_V_per_m2": 4.52, "asymmetry": 0.03, "isotope": "17O", "quadrupole_coupling_size_MHz": 2.79, "highest_NQR_line_MHz": 0.838}}}, "ground_state": {"method": "r²SCAN", "program": "dft", "energy_above_hull_meV_per_atom": 0, "magnetic_order": "none"}, "run_times": {"this_property": ["r²SCAN single point with electric field gradients (13 atoms, 144 k-points): 23 s on 4 vCPUs (Intel Xeon)."]}}